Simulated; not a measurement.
{"formula": "SnS", "space_group": "Cmcm", "property": "effective masses", "method": {"name": "r²SCAN+rVV10 without spin–orbit coupling or phonons, as the bare bands' conductivity masses, averaged over each edge's carriers at 300 K", "program": "The DFT code and BoltzTraP2 26.3.1"}, "notes": ["The layers lie in the ac plane.", "A carrier's mass is the harmonic mean over directions.", "The distance to the next band is the least at one k-point, among the states within 0.1 eV of the edge.", "Coordinates of k are in the reciprocal axes of the conventional cell.", "The remaining notes are on the crystal's structure and ground state.", "A real form can lie above another if it is made at high pressure or temperature. DFT can also misrank two forms, as r²SCAN puts rutile above anatase, and hcp Co above bcc."], "caution": "Some of these results are doubtful; see the notes after them.", "structure": {"cell": {"a": 4.062, "b": 11.566, "c": 4.063}, "sites": [["Sn", "4c", 0, 0.1251, 0.25], ["S", "4c", 0, 0.3476, 0.25]], "relaxed_in": "r²SCAN+rVV10", "starting_structure": "a measured one from the Crystallography Open Database"}, "values": {"electron_mass_mₑ": 0.22, "electron_masses_by_direction_mₑ": {"along b": 0.093, "along c": 0.67, "along a": 0.79}, "electron_mass_within_layers_mₑ": 0.73, "electron_density_of_states_mass_mₑ": 0.36, "effective_density_of_conduction_states_at_300_K_per_cm3": 5.5e+18, "conduction_bottom_at": "zone-boundary point k = (0, 1, 0)", "distance_to_the_next_conduction_band_eV": 2.73, "hole_mass_mₑ": 0.13, "hole_masses_by_direction_mₑ": {"along c": 0.061, "along a": 0.17, "along b": 0.63}, "hole_mass_within_layers_mₑ": 0.091, "hole_density_of_states_mass_mₑ": 0.28, "effective_density_of_valence_states_at_300_K_per_cm3": 3.7e+18, "valence_top_at": "near k = (0.42, 1, 0)", "distance_to_the_next_valence_band_eV": 1.37}, "measured": ["Measured on SnS (Pnma): electron mass 0.45 m_e (density-of-states, approximate).", "Measured on SnS (orthorhombic, Pnma): electron mass 0.45 m_e (density-of-states).", "Measured on SnS (orthorhombic, Pnma): hole mass 0.95 m_e (density-of-states).", "Measured on SnS (orthorhombic, Pnma): hole mass 0.2 m_e (single crystal, in the basal plane, infrared free-carrier reflection)."], "ground_state": {"method": "r²SCAN+rVV10", "program": "dft", "energy_above_hull_meV_per_atom": 23, "magnetic_order": "none"}, "notes_on_the_results": {"notes": ["The gap of these bands, 0.30 eV, is well under HSE06's with spin–orbit coupling, 0.55, so a light band's mass is probably too light.", "The remaining notes are on the crystal's structure and ground state.", "The crystal lies 23 meV per atom above another structure of this formula, a measured one (COD 8104281) in space group Pnma.", "In r²SCAN+rVV10, a gap as narrow as this crystal's is often half the real one, or less."], "on_the_method": {"known_error": "These bands' gap is far from HSE06's, which our tests don't cover, and a light band's mass can then be off by a factor of two or more."}}, "run_times": {"this_property": ["r²SCAN+rVV10 single point with band energies, 5 runs (4 atoms, 240 k-points): from 7 s (bands at 242 k-points) to 15 s (bands at 248 k-points) on 4 vCPUs, summing to 56 s.", "BoltzTraP2, band interpolation and Boltzmann transport (4 atoms, 2 bands, 554 irreducible k-points): 7 s on 4 vCPUs (Intel Xeon).", "Together these used 4.2 vCPU-minutes."]}}